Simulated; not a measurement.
{"formula": "K2PdSe10", "space_group": "Pbam", "property": "an insulator's band gap by Slater's half-occupation idea, a semilocal stand-in for GW", "method": {"name": "the DFT-1/2 method, starting from the crystal as relaxed in r²SCAN+rVV10", "program": "VASP 6.6.1; Quantum ESPRESSO 7.5 for the free atoms' tabulated potentials", "run_in": "PBEsol-1/2", "in_general": "Ferreira, Marques and Teles's method (2008) adds to PBEsol the change in an atom's potential on losing half an electron, cut off to give the widest gap. It is self-consistent, without spin–orbit coupling. Against Tran and Blaha's measured gaps (2017), ours average 0.3 eV too wide for 32 semiconductors (at worst 1.0), and too narrow for five wide-gap oxides (0.5), seven wide-gap halides (1.0), and copper(I) oxide and halides (0.9). Quantum ESPRESSO's atomic code gives that change in the potential, and VASP the levels. Our own scripts trim the change, add it to the PAW data, choose the shells and radii, and find the band edges.", "caveats": ["Its base functional and its rule for d shells were kept here partly because the alternatives overshot measured gaps further, and this crystal may have been among those compared."]}, "caution": "Some of these results are doubtful; see the notes after them.", "values": {"band_gap_in_PBEsol-1/2_in_eV": 0.93, "excess_of_the_least_direct_gap_over_the_band_gap_in_PBEsol-1/2_in_eV": 0}, "structure": {"cell": {"a": 8.32, "b": 16.477, "c": 10.994}, "sites": [["K", "4g", 0.2234, 0.1222, 0], ["K", "4h", 0.2428, 0.387, 0.5], ["Pd", "4e", 0, 0, 0.2513], ["Se", "4g", 0.1443, 0.409, 0], ["Se", "4h", 0.1758, 0.1779, 0.5], ["Se", "8i", 0.0337, 0.8535, 0.2315], ["Se", "8i", 0.1539, 0.6516, 0.3318], ["Se", "8i", 0.2011, 0.3238, 0.1673], ["Se", "8i", 0.2085, 0.5167, 0.2701]], "relaxed_in": "r²SCAN+rVV10", "starting_structure": "a measured one from the Crystallography Open Database"}, "notes_on_the_results": {"notes": ["Band gap in PBEsol-1/2, by VASP, on the structure that r²SCAN+rVV10 gave: 0.93 eV, direct, at Γ.", "In plain PBEsol, the valence top's projection on the atoms' orbitals is 74% Se p and 23% Pd d. Pd 4d held at least a quarter of the top at a later stage, once another shell had been corrected. Half an electron was taken from Pd 4d. A quarter of an electron was taken from Se 4p, since its atoms are bonded to corrected atoms and share the hole with them.", "The radii were scanned on a coarser k-mesh, where plain PBEsol gives a gap of 0.75 eV. Each shell was scanned with the other kept shells corrected. With Se 4p's potential cut off at 1.47, 1.72 and 2.01 Å, the gap is 0.89, 0.93 and 0.89 eV, against 0.80 without it, so 1.72 Å was taken. With Pd 4d's potential cut off at 1.58, 1.85 and 2.16 Å, the gap is 0.92, 0.93 and 0.92 eV, against 0.84 without it, so 1.85 Å was taken.", "With the correction, the projection is 83% Se p and 14% Pd d at the valence top, and 69% Se p and 17% Pd d at the conduction bottom. Both edges have much Se p in them. The correction lowers all of a shell's orbitals alike, so the method is unreliable for such a gap.", "Band gap in r²SCAN+rVV10 itself, by our DFT code in the ground state: 1.00 eV, direct, at Γ."], "on_the_method": {"caveats": ["With the correction, the projection is 83% Se p and 14% Pd d at the valence top, and 69% Se p and 17% Pd d at the conduction bottom. Both edges have much Se p in them. The correction lowers all of a shell's orbitals alike, so the method is unreliable for such a gap."]}}, "run_times": {"this_calculation": ["VASP, PBEsol-1/2 ground state and band-edge search, with the coarser runs that choose the correction (52 atoms, 8 k-points): 88 min on 60 vCPUs (AMD EPYC)."]}}